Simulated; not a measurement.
{"formula": "Ba2HgS3", "space_group": "Pnma", "property": "lattice thermal conductivity", "of": {"temperature_K": 600}, "method": {"name": "the phonons' Boltzmann equation with three-phonon, four-phonon and isotope scattering, and wave-like tunnelling between branches, on forces from r²SCAN+rVV10", "program": "The DFT code, phono3py 4.13 and FourPhonon 1.3, with our own scripts for the force constants", "known_error": "In our tests near 300 K, some in PBEsol, crystals that were too anharmonic for this method or had imaginary modes came out at 0.3 to 4 times the measured value."}, "notes": ["The crystal is taken as perfectly ordered, and any mixing of its elements on one kind of site, as in a solid solution, would usually lower the conductivity, and greatly if their masses differ widely.", "An element's sites are numbered in the order in which the structure lists them.", "Wavevectors q are in the reciprocal axes of the conventional cell.", "The values leave out spin–orbit coupling.", "The remaining notes are on the crystal's structure and ground state.", "The gap in r²SCAN+rVV10 is typically 20 to 30% too narrow, by our tests."], "caution": "Some of these results are doubtful; see the notes after them.", "values": {"conductivity_W_per_m_K": null}, "structure": {"cell": {"a": 8.92, "b": 4.35, "c": 17.266}, "sites": [["Ba", "4c", 0.076, 0.25, 0.2149], ["Ba", "4c", 0.2411, 0.25, 0.9602], ["Hg", "4c", 0.1242, 0.25, 0.6329], ["S", "4c", 0.015, 0.25, 0.404], ["S", "4c", 0.189, 0.25, 0.7778], ["S", "4c", 0.3845, 0.25, 0.5717]], "relaxed_in": "r²SCAN+rVV10", "starting_structure": "a calculated one from the Materials Project"}, "ground_state": {"method": "r²SCAN+rVV10", "program": "dft", "energy_above_hull_meV_per_atom": 0, "magnetic_order": "none"}, "notes_on_the_results": {"notes": ["The conductivity isn't settled, since in displacements as large as thermal motion's at 600 K the cubic forces are 34.4% of the harmonic ones, and we trust force constants of the lattice at rest only up to 30%. The fitted force constants give no imaginary phonon.", "Its phonons' widths are on average 8.5% of their frequencies, where we trust this perturbation theory only up to 8%. The solution itself came to 0.72 W/(m K), as a mean over directions. That and the figures below may be far off, and count as no values. In our tests, crystals that were too anharmonic mostly came out at 0.4 to 0.9 times their measured conductivities, but CuI at 4 times. The force constants were fitted to the forces in 58 randomly displaced supercells, with Born charges found by perturbation theory with r²SCAN.", "By direction, the solution came to 0.67 W/(m K) along a, 0.90 along b and 0.60 along c.", "The heat capacity is 1.47 MJ/(m³ K). In displacements as large as classical thermal motion's, the cubic forces are 34% of the harmonic ones. The strongest bonds set that figure, which says little of a loosely held atom. Over all the modes, most of which carry little heat, the phonons' widths are on average 8.5% of their frequencies. Four-phonon collisions make 14% of the scattering of those that carry the heat.", "Half of the heat is carried by phonons below 30 cm⁻¹, and nine tenths below 90, in a spectrum that reaches 291. Half is carried by free paths of over 15 nm, in modes that hold 0.46% of the heat capacity. Half is carried by phonons that are faster than 1.8 km/s, and half by those that live longer than 7.2 ps. These medians follow whichever modes still carry the heat, so more scattering can raise them.", "By frequency, in steps of 20 cm⁻¹ from zero, the shares of the heat are 28, 40, 11, 7, 7 and 3%, with 4% above 120. By branch, counted from the lowest at each wavevector, the first 6 carry 22, 19, 17, 5, 10 and 2%, and the other 66 together 26%.", "These are the 8 modes with the largest shares of the heat on this mesh of 273 wavevectors, each with its number of equivalent wavevectors, its frequency, speed and lifetime, and their joint share: branch 3 at q = (0, 1/13, 0), ×2, 22 cm⁻¹, 3.6 km/s, 22 ps, 4.3%; branch 3 at q = (1/7, 0, 0), ×2, 19 cm⁻¹, 3.5 km/s, 24 ps, 3.8%; branch 1 at q = (1/7, 0, 0), ×2, 12 cm⁻¹, 2.1 km/s, 53 ps, 3.2%; branch 5 at q = (1/7, 0, 1/3), ×4, 31 cm⁻¹, 3.4 km/s, 9.9 ps, 3.1%; branch 3 at q = (0, 0, 1/3), ×2, 23 cm⁻¹, 3.5 km/s, 14 ps, 3.1%; branch 2 at q = (0, 0, 1/3), ×2, 14 cm⁻¹, 2.1 km/s, 37 ps, 2.9%; branch 1 at q = (1/7, 1/13, 0), ×4, 15 cm⁻¹, 1.8 km/s, 33 ps, 2.8%; branch 5 at q = (1/7, 1/13, 1/3), ×8, 36 cm⁻¹, 2.9 km/s, 6.3 ps, 2.6%. The modes nearest Γ also stand for the longer waves that the mesh misses, so their shares, and those of the lowest frequencies, depend on the mesh.", "It would be 13% higher without four-phonon scattering, the same with one isotope of each element, and 1% lower by relaxation times, which treat every collision as resisting the flow. Tunnelling between modes gives 24% of it, or 0.18 W/(m K), which is left out of the shares of the heat above. Our own correction for the longest sound waves, which phono3py's mesh samples poorly, gives 13% of the conductivity. In grains of 100 nm, whose walls scatter every phonon, it is 0.61 W/(m K), or 85% as much. That includes 0.18 W/(m K) of tunnelling, which was calculated again with the walls' scattering added to the modes' widths. Of the heat in those grains, tunnelling aside, half is carried below 33 cm⁻¹ and nine tenths below 97, and the lowest three branches carry 50%. With tunnelling, the conductivity within such a grain is 0.55 W/(m K) along a, 0.78 along b and 0.50 along c. Tunnelling isn't calculated again for the mean values without four-phonon scattering and with one isotope of each element, but is held at 0.18 W/(m K).", "By the fitted force constants, the lowest optical mode at Γ is 33 cm⁻¹, moving the atoms mostly along b, with 57% of its kinetic energy on Hg, 32% on Ba (31% on Ba2) and 11% on S; and the lowest mode of the waves that double the cell, at q = (0, 0, 1/2), is 19 cm⁻¹, moving the atoms mostly along b, with 45% of its kinetic energy on Ba (23% on Ba2 and 21% on Ba1), 40% on Hg and 15% on S. Under 40 cm⁻¹ the fit can be off by tens of cm⁻¹, and can hide a weak instability. A mode can be low because its atoms are heavy, so these shares needn't show which atom is held most loosely.", "At 600 K its phonons are strongly damped. Heat then also shifts their frequencies, which is left out, and can change the value by a third or more.", "A separate calculation of its harmonic spectrum, by frozen waves, found no imaginary mode at its own wavevectors."]}, "run_times": {"this_property": ["Drawing of randomly displaced supercells: 2 s on 4 vCPUs (AMD EPYC).", "r²SCAN+rVV10 single point, 62 runs: from 14 s (96 atoms, 2 k-points) to 57 s (120 atoms, 6 k-points) on 16 vCPUs (AMD EPYC), summing to 23 min.", "r²SCAN DFPT permittivity and Born charges with their ground state (24 atoms, 30 k-points, further k-points of its own for the field's response): 90 s on 16 vCPUs (AMD EPYC).", "phono3py and FourPhonon, phonon Boltzmann transport with three-phonon scattering and randomly sampled four-phonon processes, after a fit of force constants to given forces (24 atoms, 273 three-phonon q-points): 6.1 min on 16 vCPUs (AMD EPYC).", "Together these used 8.2 vCPU-hours."]}}